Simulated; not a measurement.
{"formula": "C14H18MgO", "space_group": "C2/c", "property": "Bader charges", "method": {"name": "r²SCAN+rVV10, with Bader's analysis of the density", "program": "our DFT code", "known_error": "In our tests on over 100 crystals, our DFT code's and VASP's mean charges of an element differed by 0.01 e in the median, and by about 0.3 e at most, in perchlorates, where our DFT code's match a calculation with all the electrons."}, "notes": ["Sites are numbered by element in the order of the structure's list, and are given only where an element's atoms differ by 0.05 e or more.", "A Bader charge is not an oxidation state: in a salt it's usually smaller, and in an alloy it also counts how the atoms share the space.", "Our own script averages the atoms' charges, and gives any maximum of the density on a bond between two like atoms of a non-metal or metalloid to those atoms.", "The remaining notes are on the crystal's structure and ground state.", "In a crystal of molecules, the gap in r²SCAN+rVV10 was typically 35 to 45% narrower than by G₀W₀ in our tests."], "values": {"mean_charges_e": {"Mg": 1.74, "H": 0.04, "C": -0.09, "O": -1.18}, "charges_of_unlike_sites_e": {"C1": 0.01, "C2": 0.41, "C3": -0.21, "C4": -0.19, "C5": -0.23, "C6": -0.24, "C7": -0.19}, "mean_basin_volumes_Å3": {"Mg": 5.7, "H": 6.5, "C": 10.6, "O": 12.7}}, "structure": {"cell": {"a": 12.16, "b": 9.532, "c": 11.138, "beta": 118.15}, "sites": [["Mg", "4e", 0, 0.1407, 0.25], ["H", "8f", 0.0233, 0.4048, 0.4418], ["H", "8f", 0.0412, 0.3263, 0.6563], ["H", "8f", 0.0672, 0.0766, 0.5887], ["H", "8f", 0.1117, 0.3913, 0.8931], ["H", "8f", 0.1286, 0.4421, 0.1948], ["H", "8f", 0.1307, 0.1476, 0.8462], ["H", "8f", 0.1498, 0.1861, 0.0902], ["H", "8f", 0.2488, 0.0717, 0.507], ["H", "8f", 0.26, 0.2778, 0.3476], ["C", "8f", 0.0123, 0.4064, 0.8239], ["C", "8f", 0.0284, 0.4472, 0.1609], ["C", "8f", 0.1178, 0.0117, 0.6777], ["C", "8f", 0.1513, 0.0491, 0.8132], ["C", "8f", 0.1593, 0.1277, 0.1779], ["C", "8f", 0.2124, 0.0673, 0.3978], ["C", "8f", 0.2189, 0.1754, 0.3144], ["O", "4e", 0, 0.3592, 0.25]], "relaxed_in": "r²SCAN+rVV10", "starting_structure": "a measured one from the Crystallography Open Database"}, "ground_state": {"method": "r²SCAN+rVV10", "program": "our DFT code", "energy_above_hull_meV_per_atom": 232, "magnetic_order": "none"}, "notes_on_the_results": {"notes": ["The remaining notes are on the crystal's structure and ground state.", "Its volume ends 10% smaller than in the measured structure from which it began. The calculation leaves out thermal and zero-point expansion."]}, "run_times": {"this_property": ["Our DFT code, r²SCAN+rVV10 single point with Bader charges (68 atoms, 75 k-points): 33 s on 16 vCPUs (AMD EPYC)."]}}